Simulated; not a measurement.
{"formula": "Sc2ZrCo2", "space_group": "C2/c", "property": "electric field gradients and quadrupole couplings", "method": {"name": "r²SCAN", "program": "dft", "known_error": "In our tests on 74 crystals, none a known magnet or with a U, 83 quadrupole couplings lay typically 10% from the measured ones, but small ones can be far off, and in four salts with nearly degenerate d orbitals Fe's Mössbauer splittings were mostly 1.6 to 3 times too large."}, "notes": ["The gradients are for atoms at rest. Vzz is the tensor's principal value of largest size. A coupling is the size of eQVzz/h, for the isotope's tabulated quadrupole moment Q (Stone, IAEA, INDC(NDS)-0833, 2021).", "The gradients are those of the magnetic state, whose order, uneven filling of the orbitals or slight distortion can give a site a gradient or an asymmetry that the structure's symmetry forbids. Where it makes a site's atoms differ, the largest is given. An NQR line leaves out the hyperfine field of that order, which would split it.", "The remaining notes are on the crystal's structure and ground state.", "r²SCAN puts the magnetic metals Cr, Fe and Co too low in energy beside many of their compounds, so one that has been made can seem unstable, most of all where that element is among its competing phases."], "caution": "Some of these results are doubtful; see the notes after them.", "structure": {"cell": {"a": 9.501, "b": 5.261, "c": 7.332, "beta": 103.76}, "sites": [["Sc", "8f", 0.1498, 0.1439, 0.1493], ["Zr", "4e", 0, 0.6319, 0.25], ["Co", "8f", 0.1456, 0.3431, 0.4981]], "relaxed_in": "r²SCAN", "starting_structure": "a calculated one from the Alexandria database"}, "values": {"sites": {"Sc": {"Vzz_1e21_V_per_m2": 2.27, "asymmetry": 0.85, "Vzz_axis": "at 68° to its shortest bond (to Co)", "isotope": "45Sc", "quadrupole_coupling_size_MHz": 12.0, "highest_NQR_line_MHz": 2.38}, "Zr": {"Vzz_1e21_V_per_m2": -7.71, "asymmetry": 0.72, "isotope": "91Zr", "quadrupole_coupling_size_MHz": 32.8, "highest_NQR_line_MHz": 9.1}, "Co": {"Vzz_1e21_V_per_m2": 2.56, "asymmetry": 0.27, "isotope": "59Co", "quadrupole_coupling_size_MHz": 26.0, "highest_NQR_line_MHz": 5.53}}}, "ground_state": {"method": "r²SCAN", "program": "dft", "energy_above_hull_meV_per_atom": 151, "magnetic_order": "antiferromagnetic", "kind_of_order_is_decided_in_this_method": false}, "notes_on_the_results": {"notes": ["At Zr and Co, a coarser mesh of k-points may change the gradient by up to a quarter, or by 0.04 × 10²¹ V/m² where it is small.", "Where the asymmetry is near 1, Vzz's sign and axis say little.", "The remaining notes are on the crystal's structure and ground state.", "The magnetic order is undecided, since the lowest states are too close to rank with confidence. DFT often gives a metal weak moments that the real one lacks, so this one's may not be real."]}, "run_times": {"this_property": ["r²SCAN single point with electric field gradients, 2 runs (10 atoms, spin-polarised): 3.9 min (1,152 k-points) and 7.5 min (2,304 k-points) on 16 vCPUs (AMD EPYC)."]}}